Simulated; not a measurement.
{"formula": "BaYAg2", "space_group": "P4/mmm", "property": "optical response and colour of a metal", "method": {"name": "r²SCAN", "program": "dft", "known_error": "In our tests on 21 metals, its reflectance near 633 nm missed the measured one by 4 percentage points in the median, but by 19 to 28 in copper, TiN and AuAl₂, and in an earlier test by 38 in VN."}, "notes": ["The spectrum is that of independent particles, without local fields or spin–orbit coupling. The free electrons' damping isn't calculated, but taken as 0.1 eV. The transitions between bands are smeared by 0.1 eV, and their lifetimes, which would smooth peaks and dips, are left out.", "A reflectance is a flat surface's at normal incidence, and the colour is that of its mirror reflection in daylight. They and ε are means over polarisations. The film is free-standing and has that mean ε, and the sunlight is AM1.5G. The sphere is far smaller than the wavelength, and a value for a range is a mean over photon energy. The dip is the lowest clear local minimum from 390 to 750 nm, and its place is only rough.", "r²SCAN puts the filled d bands of Ag too high, so any transitions from them begin too low, in a true metal by some tenths of an eV.", "The lowest plasmon is taken as the first energy at which ε₁ rises through zero with an ε₂ under 2, or under 5 if that zero is sharp. The strongest peak of energy loss can lie far higher. Over 8 eV ε₁ often grazes zero, so the plasmon can be many eV wide, and another zero could have counted. Its energy hasn't been tested against measurement."], "values": {"unscreened_plasma_energy_of_free_electrons_eV": 4.37, "polarisation_of_plasmon_and_onset": "none, as they are those of the mean ε", "lowest_plasmon_eV": 9.57, "interband_onset_eV": null, "reflectance_percent": {"450 nm": 45, "550 nm": 38, "633 nm": 30, "650 nm": 30}, "permittivity_at_633_nm": {"ε1": 2.3, "ε2": 5.7}, "dip_in_reflectance": {"wavelength_nm": 630, "reflectance_percent": 30}, "interband_ε2": {"0.5 eV": 64, "0.75 eV": 30, "1 eV": 16, "1.25 eV": 9.2, "1.5 eV": 4.9, "2 eV": 6.0, "3 eV": 10, "5 eV": 4.2}, "colour_CIELAB": {"L*": 67, "a*": -6, "b*": -9, "C*": 11}, "sunlight_absorbed_by_an_opaque_piece_percent": 43, "daylight_through_a_10_nm_film_percent": 42, "width_of_hyperbolic_range_eV": 0.0, "absorption_of_a_small_sphere_in_water_um2_per_um3": {"400 to 700 nm": 23, "700 to 1350 nm": 14}, "mean_interband_ε2_from_800_to_2500_nm": 21}, "structure": {"cell": {"a": 3.811, "c": 7.795}, "sites": [["Ba", "1a", 0, 0, 0], ["Y", "1b", 0, 0, 0.5], ["Ag", "2h", 0.5, 0.5, 0.3053]], "relaxed_in": "r²SCAN", "starting_structure": "a calculated one from the Alexandria database"}, "ground_state": {"method": "r²SCAN", "program": "dft", "energy_above_hull_meV_per_atom": 49, "magnetic_order": "none"}, "notes_on_the_results": {"notes": ["The free electrons' plasma energy is 4.37 eV (4.4 across c and 4.3 along c). The mean ε₁ first rises through zero at 1.83 eV, but with an ε₂ of 4.6 that is too damped to count as a plasmon. With such a loss a zero counts only if its width is under a fifth of its energy, and this one's width is 0.46 eV. The lowest zero that is sharp, or has little loss, is the plasmon at 9.57 eV. By axis, the lowest plasmons are: none under 8 eV (a zero at 1.92 eV is too damped) across c and 1.69 eV along c.", "Up to 8 eV, the mean ε₂ of the transitions between bands has local peaks of 13 at 2.4 eV and 5.3 at 5.5 eV. It is already over 1 at 0.3 eV, the lowest energy that is looked at, so no onset is given. A clear window, in which it stays under 1 just above the plasmon, is looked for only where the plasmon lies under 5 eV.", "At 633 nm, depending on the polarisation, it reflects 31% across c and 27% along c, a contrast of 4 points.", "Between 0.5 and 5 eV, a small sphere of it in water absorbs with its most prominent peak at 1.72 eV, where its cross-section for each volume is 35 μm² per μm³ and ε is −4.0 + 4.4i for the polarisation that absorbs most. By 5 eV that cross-section has risen further, to 70. The sphere's plasmon needs ε₁ near −3.5 and a small ε₂.", "From 4.66 eV to 5.44 eV, ε₁ is negative for one polarisation and positive for another, and that is the widest of several such stretches. But to count as hyperbolic it has to be larger in size than ε₂ in both, and no such range is 0.05 eV wide. Within that stretch it comes nearest at 4.95 eV, where ε is 0.87 + 4.2i across c and −0.83 + 4.0i along c."]}, "run_times": {"this_property": ["r²SCAN single point with independent-particle optics (4 atoms, 512 k-points, 74 bands, k·p interpolation between the k-points): 94 s on 4 vCPUs (Intel Xeon)."]}}